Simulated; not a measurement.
{"formula": "Na2UBr6", "space_group": "P-3m1", "property": "effective masses", "method": {"name": "r²SCAN+U without spin–orbit coupling or phonons, as the bare bands' conductivity masses, averaged over each edge's carriers at 300 K", "program": "The DFT code and BoltzTraP2 26.3.1"}, "notes": ["A carrier's mass is the harmonic mean over directions.", "The distance to the next band is the least at one k-point, among the states within 0.1 eV of the edge.", "A density-of-states mass is that of one band with both spins which would hold as many carriers.", "The moments are held in their order, which a real crystal may have lost at 300 K. Another order, even of nearly the same energy, can halve or double a heavy mass.", "Values are capped at 50 mₑ. A heavier mass is only rough, and the interpolation's noise can make it far too light.", "These masses can depend strongly on the U, and with the same U two codes differed by a quarter in one of our tests. Real carriers in such a crystal may hop as small polarons, which are left out.", "In reality an actinide's 5f bands are much changed by spin–orbit coupling and by correlation, which are left out, so the figures for any edge that is made of them are only a rough guide.", "The remaining notes are on the crystal's structure and ground state.", "A real form can lie above another if it is made at high pressure or temperature. DFT can also misrank two forms, as r²SCAN puts rutile above anatase, and hcp Co above bcc.", "The ground state's moments on uranium are the spins alone, without the orbital moments that spin–orbit coupling brings. The real moments on uranium, and their order, may be quite different, or they may vanish.", "In our tests on UO₂, CeO₂ and CeF₃, the gap in r²SCAN+U was about 1 to 3 eV too narrow (against the measured gaps in Chen and Kaltsoyannis, J. Phys. Chem. C 126, 11426, 2022; Lukens et al., Chemical Science, 2023; and Itoh et al., Journal of Luminescence, 2009).", "With spin–orbit coupling a gap in r²SCAN+U is usually too narrow, so it needn't be nearer the real one than the gap without.", "r²SCAN+U can choose the wrong magnetic order, or give one to a crystal that really has none."], "caution": "Some of these results are doubtful; see the notes after them.", "structure": {"cell": {"a": 12.527, "c": 6.575}, "sites": [["Na", "6g", 0.3378, 0, 0], ["U", "1a", 0, 0, 0], ["U", "2d", "1/3", "2/3", 0.4994], ["Br", "6i", 0.1067, 0.8933, 0.239], ["Br", "6i", 0.2272, 0.7728, 0.7395], ["Br", "6i", 0.4393, 0.5607, 0.2559]], "relaxed_in": "r²SCAN+U (U = 1 eV on uranium)", "starting_structure": "a measured one from the Crystallography Open Database"}, "values": {"electron_mass_mₑ": "over 50", "electron_masses_by_direction_mₑ": {"in the ab plane": "over 50", "along c": 33}, "electron_density_of_states_mass_mₑ": 12, "effective_density_of_conduction_states_at_300_K_per_cm3": 1e+21, "conduction_bottom_at": "M", "distance_to_the_next_conduction_band_of_its_spin_eV": 0.02, "distance_to_the_conduction_bottom_of_the_other_spin_eV": 1.04, "hole_mass_mₑ": 21, "hole_masses_by_direction_mₑ": {"in the ab plane": 49, "along c": 9.6}, "hole_density_of_states_mass_mₑ": 10, "effective_density_of_valence_states_at_300_K_per_cm3": 8.5e+20, "valence_top_at": "A", "distance_to_the_next_valence_band_of_its_spin_eV": 0.0, "distance_to_the_valence_top_of_the_other_spin_eV": 0.7}, "ground_state": {"method": "r²SCAN+U", "program": "dft", "energy_above_hull_meV_per_atom": 10, "magnetic_order": "ferromagnetic", "kind_of_order_is_decided_in_this_method": false}, "notes_on_the_results": {"notes": ["Electrons, whose edge lies at M: 210 mₑ in the ab plane and 33.1 along c, with a harmonic mean of 76. Their density-of-states mass, that of one band with both spins which would hold as many carriers as all their valleys do, is 12.0 mₑ. At the edge's own wavevector, the next band of its spin lies 0.03 eV higher. Among the states within 0.1 eV of the edge, that vertical distance falls to about 0.02 eV. The other spin's edge lies about 1.04 eV higher.", "Two bands of one spin meet at the valence top.", "HSE06 puts the conduction bottom at Γ, so the electrons' masses may differ from these.", "HSE06 puts the valence top at L, so the holes' masses may differ from these.", "The gap of these bands, 1.71 eV, is well under HSE06's, 2.91, so their edges may be other states than the real ones, or have other shapes.", "The remaining notes are on the crystal's structure and ground state.", "The crystal lies 10 meV per atom above another structure of this formula, one built by analogy with a form of Li₂UBr₆, in space group P-31m.", "The magnetic order is undecided, since the lowest states are too close to rank with confidence.", "An order of the f orbitals shifts atoms by up to 0.02 Å, which is averaged out in the structure that is given."], "on_the_method": {"known_error": "We have no test on magnets or on bands as narrow as its electrons' and holes', whose masses depend strongly on the functional and the U, and whose real carriers often hop as small polarons."}}, "run_times": {"this_property": ["r²SCAN+U single point with band energies, 7 runs (27 atoms, 48 k-points, spin-polarised): from 1.8 min (bands at 23 k-points) to 5.0 min (bands at 160 k-points) on 16 vCPUs (AMD EPYC), summing to 27 min.", "BoltzTraP2, band interpolation and Boltzmann transport (27 atoms, 13 bands, 133 irreducible k-points): 3 s on 4 vCPUs (AMD EPYC).", "Together these used 7.1 vCPU-hours."]}}